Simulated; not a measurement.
{"formula": "Ca3YMn3O3(BO3)4", "space_group": "Pm", "property": "orbital make-up of the electronic states", "method": {"name": "r²SCAN+U (U = 1.7 eV on Mn), with Löwdin's projections of the states", "program": "our DFT code", "known_error": "In our tests on eleven compounds of Cr to Ni, VASP's U, which acts on other orbitals than our DFT code's, gave the d states 1 to 9 points more of the valence edge, in one made the lowest empty state another band's, and moved the d states' centre up by up to 0.4 eV and the anion's p down by up to 0.6 in the five where those were compared, while another choice of orbitals often changes a share by 10 to 60% of itself."}, "notes": ["Our DFT code projects the states on free atoms' orbitals, made orthogonal by Löwdin's method, and our own script averages over energy, so counts and shares are approximate.", "A shell's centre is the mean energy of the middle 80% of its filled states, over all its element's atoms, and its marks are the means around their 10% and 90% points. Its count includes its share of the bonds, so a formally empty shell has one too.", "What a shell has below the lowest energy that is counted, as in the 2s bands of N, O and F, is left out, so its count can be short.", "Energies are from the valence-band top, and states are counted down to −12 eV. A shell may have gaps between its marks, so its centre is a mean and needn't be a level. Weight in a distant band can pull a mark far out, and the centre too.", "The U lowers the filled states of the shell that it acts on and raises the empty ones, so these figures depend on its size.", "The shares of the highest filled and the lowest empty state are means over any states that are degenerate with them. Those within 0.3 eV can differ, since a flatter band nearby can outweigh that state.", "The rest of the states lies in shells that aren't named, such as most elements' outer s, or in no orbital, as between the atoms. Most metals' empty p shells aren't projected on, so their neighbours' counts and shares take in part of that weight.", "The empty d shell of Ca is projected on for the shares, and not for the counts.", "The d shells of Ca and Y are wide enough to take in part of the neighbours' states, so their weight in the filled states can be too high.", "The remaining notes are on the crystal's structure and ground state.", "In our tests on oxides, the gap in r²SCAN with a U missed measured ones by 0.5 eV on average, and was about as often too wide as too narrow.", "r²SCAN+U can choose the wrong magnetic order, or give one to a crystal that really has none."], "caution": "The crystal's structure or ground state is in some doubt; see the notes after the results.", "values": {"filled_shells": {"Y 4d": {"electrons_per_atom": 1.1, "centre_eV": -4.31, "lower_mark_eV": -6.9, "upper_mark_eV": -2.1}, "Mn 3d": {"electrons_per_atom": 4.9, "centre_eV": -3.82, "lower_mark_eV": -6.2, "upper_mark_eV": -1.2}, "B 2p": {"electrons_per_atom": 1.0, "centre_eV": -5.6, "lower_mark_eV": -6.8, "upper_mark_eV": -3.7}, "O 2p": {"electrons_per_atom": 5.1, "centre_eV": -3.88, "lower_mark_eV": -6.8, "upper_mark_eV": -1.8}}, "shares_within_0.3_eV_of_the_valence_band_top_percent": {"O 2p": 58, "Mn 3d": 37, "B 2p": 1, "Ca 3d": 1, "the rest": 3}, "shares_within_0.3_eV_of_the_conduction_band_bottom_percent": {"Mn 3d": 54, "O 2p": 35, "Ca 3d": 1, "Y 4d": 1, "B 2p": 1, "the rest": 8}, "shares_of_the_highest_filled_state_percent": {"O 2p": 62, "Mn 3d": 35, "the rest": 2}, "shares_of_the_lowest_empty_state_percent": {"Mn 3d": 55, "O 2p": 33, "Ca 3d": 2, "Y 4d": 1, "B 2p": 1, "the rest": 9}, "other_spins_edge_below_the_valence_band_top_eV": 1.45, "other_spins_edge_above_the_conduction_band_bottom_eV": 1.33, "top_and_bottom_have_opposite_spins": false}, "structure": {"cell": {"a": 10.54, "b": 5.96, "c": 10.521, "beta": 119.67}, "sites": [["Ca", "1a", 0, 0, 0], ["Ca", "1a", 0.0443, 0, 0.491], ["Ca", "1a", 0.1991, 0, 0.8439], ["Ca", "1a", 0.5494, 0, 0.0338], ["Ca", "1b", 0.1246, 0.5, 0.2845], ["Ca", "1b", 0.714, 0.5, 0.9148], ["Y", "1b", 0.5293, 0.5, 0.5076], ["Y", "1b", 0.7557, 0.5, 0.3288], ["Mn", "2c", 0.3628, 0.2522, 0.6711], ["Mn", "2c", 0.369, 0.2518, 0.1753], ["Mn", "2c", 0.8663, 0.251, 0.6775], ["B", "1a", 0.3235, 0, 0.3955], ["B", "1a", 0.6294, 0, 0.7167], ["B", "1a", 0.6516, 0, 0.4026], ["B", "1b", 0.0862, 0.5, 0.9456], ["B", "1b", 0.0972, 0.5, 0.6266], ["B", "1b", 0.4102, 0.5, 0.9512], ["B", "2c", 0.8606, 0.2557, 0.1791], ["O", "1a", 0.2507, 0, 0.0873], ["O", "1a", 0.2625, 0, 0.4834], ["O", "1a", 0.3882, 0, 0.7872], ["O", "1a", 0.553, 0, 0.2571], ["O", "1a", 0.7772, 0, 0.7717], ["O", "1a", 0.9597, 0, 0.6552], ["O", "1b", 0.1856, 0.5, 0.0935], ["O", "1b", 0.3354, 0.5, 0.5468], ["O", "1b", 0.4611, 0.5, 0.8532], ["O", "1b", 0.4983, 0.5, 0.2721], ["O", "1b", 0.7654, 0.5, 0.6981], ["O", "1b", 0.9475, 0.5, 0.5742], ["O", "2c", 0.0374, 0.2984, 0.8717], ["O", "2c", 0.1702, 0.2984, 0.6536], ["O", "2c", 0.3541, 0.2054, 0.3525], ["O", "2c", 0.3837, 0.2978, -0.001], ["O", "2c", 0.5571, 0.2052, 0.6894], ["O", "2c", 0.7007, 0.2065, 0.4738], ["O", "2c", 0.712, 0.2758, 0.1166], ["O", "2c", 0.9274, 0.2653, 0.0974], ["O", "2c", 0.939, 0.2729, 0.3288]], "relaxed_in": "r²SCAN+U (U = 1.7 eV on Mn)", "starting_structure": "a calculated one from the Materials Project"}, "ground_state": {"method": "r²SCAN+U", "program": "our DFT code", "energy_above_hull_meV_per_atom": 17, "magnetic_order": "ferromagnetic"}, "notes_on_the_results": {"notes": ["The remaining notes are on the crystal's structure and ground state.", "The electrons with a U may settle in several states, and this is the lowest that a search found in this cell."]}, "run_times": {"this_property": ["Our DFT code, r²SCAN+U single point with density of states, 2 runs (52 atoms, 45 k-points, 360-point k-mesh for the density of states, spin-polarised): 12 to 13 min each on 16 vCPUs (AMD EPYC).", "Of these, the runs added for the analysis of the shells (methods run: r²SCAN+U) used 3.5 vCPU-hours.", "Of these, the runs added for the analysis of the band edges (methods run: r²SCAN+U) used 3.3 vCPU-hours.", "A calculation may also rest on runs that weren't added for it."]}}